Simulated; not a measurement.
{"formula": "LiAg2Sn", "space_group": "Fm-3m", "property": "optical response and colour of a metal", "method": {"name": "r²SCAN", "program": "dft", "known_error": "In our tests on 21 metals, its reflectance near 633 nm missed the measured one by 4 percentage points in the median, but by 19 to 28 in copper, TiN and AuAl₂, and in an earlier test by 38 in VN."}, "notes": ["The spectrum is that of independent particles, without local fields or spin–orbit coupling. The free electrons' damping isn't calculated, but taken as 0.1 eV. The transitions between bands are smeared by 0.1 eV, and their lifetimes, which would smooth peaks and dips, are left out.", "A reflectance is a flat surface's at normal incidence, and the colour is that of its mirror reflection in daylight. They and ε are means over polarisations. The film is free-standing and has that mean ε, and the sunlight is AM1.5G. The sphere is far smaller than the wavelength, and a value for a range is a mean over photon energy. The dip is the lowest clear local minimum from 390 to 750 nm, and its place is only rough.", "r²SCAN puts the filled d bands of Ag too high, so any transitions from them begin too low, in a true metal by some tenths of an eV.", "The lowest plasmon is taken as the first energy at which ε₁ rises through zero with an ε₂ under 2, or under 5 if that zero is sharp. The strongest peak of energy loss can lie far higher."], "caution": "The crystal's structure or ground state is in some doubt; see the notes after the results.", "structure": {"cell": {"a": 6.619}, "sites": [["Li", "4a", 0, 0, 0], ["Ag", "8c", 0.25, 0.25, 0.25], ["Sn", "4b", 0.5, 0.5, 0.5]], "relaxed_in": "r²SCAN", "starting_structure": "a measured one from the Crystallography Open Database"}, "values": {"unscreened_plasma_energy_of_free_electrons_eV": 7.11, "lowest_plasmon_eV": 1.89, "interband_onset_eV": null, "width_of_clear_window_above_plasmon_eV": 0.0, "reflectance_percent": {"450 nm": 52, "550 nm": 39, "633 nm": 20, "650 nm": 21}, "permittivity_at_633_nm": {"ε1": 2.3, "ε2": 3.8}, "dip_in_reflectance": {"wavelength_nm": 640, "reflectance_percent": 19}, "interband_ε2": {"0.5 eV": 30, "0.75 eV": 19, "1 eV": 6.6, "1.25 eV": 3.1, "1.5 eV": 1.8, "2 eV": 4.0, "3 eV": 17, "5 eV": 4.4}, "colour_CIELAB": {"L*": 67, "a*": -9, "b*": -17, "C*": 19}, "sunlight_absorbed_by_an_opaque_piece_percent": 32, "daylight_through_a_10_nm_film_percent": 40, "absorption_of_a_small_sphere_in_water_um2_per_um3": {"400 to 700 nm": 18, "700 to 1350 nm": 7.6}, "mean_interband_ε2_from_800_to_2500_nm": 11}, "ground_state": {"method": "r²SCAN", "program": "dft", "energy_above_hull_meV_per_atom": 10, "magnetic_order": "none"}, "notes_on_the_results": {"notes": ["With the transitions between bands, the lowest plasmon lies at 1.89 eV, where the mean ε₁ rises through zero and ε₂, with the free electrons' part, is 3.0. With such a loss a zero counts only if its width is under a fifth of its energy, and this one's width is 0.18 eV, which depends on the assumed damping.", "Up to 8 eV, the mean ε₂ of the transitions between bands has a local peak of 18 at 2.8 eV. It is already over 1 at 0.3 eV, the lowest energy that is looked at, so no onset is given. It is over 1 at the plasmon, so no clear window, in which it would stay under 1, opens there.", "Between 0.5 and 5 eV, a small sphere of it in water absorbs with its most prominent peak at 1.79 eV, where its cross-section for each volume is 79 μm² per μm³ and ε is −3.6 + 2.4i. By 5 eV that cross-section has risen further, to 120. The sphere's plasmon needs ε₁ near −3.5 and a small ε₂.", "The remaining notes are on the crystal's structure and ground state.", "Learned potentials relaxed some other structures of this formula and put them higher, and DFT didn't calculate them, so one may still be lower."]}, "run_times": {"this_property": ["r²SCAN single point with independent-particle optics (4 atoms, 9×9×9 k-mesh, 22 empty bands): 63 s on 4 vCPUs (AMD EPYC)."]}}